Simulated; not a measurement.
{"formula": "BiCu3S3", "space_group": "P2_12_12_1", "property": "a calculation that gave no result", "of": "the optical frequencies, with the atoms that move in each", "method": {"name": "lattice dynamics at Γ, starting from the crystal as relaxed in r²SCAN-L", "program": "VASP 6.6.1", "in_general": "The harmonic frequencies at the zone centre of the primitive cell are calculated in the ground state's own method and magnetic order, for a metal or an insulator. They leave out the longitudinal shift, anharmonicity and the rest of the zone, so they can't show that a crystal is stable. Against 15 or more crystals' measurements, r²SCAN's and HSE06's highest frequency was typically 2 or 3% off, more if soft. Our DFT code gives the force constants, or VASP the forces on displaced atoms, from which our own scripts take them. The scripts impose the crystal's symmetry and the acoustic sum rule, and find the modes."}, "notes": ["Its times may leave out other runs that it had begun."], "structure": {"cell": {"a": 6.701, "b": 7.704, "c": 10.51}, "sites": [["Bi", "4a", 0.124, 0.1909, 0.2633], ["Cu", "4a", 0.03, 0.5551, 0.543], ["Cu", "4a", 0.064, 0.1762, 0.5976], ["Cu", "4a", 0.1274, 0.363, 0.9152], ["S", "4a", 0.0909, 0.8065, 0.4259], ["S", "4a", 0.1025, 0.825, 0.0604], ["S", "4a", 0.1212, 0.5521, 0.7496]], "relaxed_in": "r²SCAN-L", "starting_structure": "a measured one from the Crystallography Open Database"}, "notes_on_the_results": {"notes": ["The electrons did not reach self-consistency in VASP."]}, "run_times": {"this_calculation": ["VASP, r²SCAN-L forces in one displaced cell for Γ phonons, 15 runs (28 atoms, 54 k-points): 19 to 77 min each on 16 vCPUs, summing to 10 h.", "VASP, r²SCAN-L forces in one displaced cell for Γ phonons, with its SCF unconverged (28 atoms, 54 k-points): 2.2 h on 16 vCPUs (AMD EPYC).", "Together these used 197 vCPU-hours."]}}